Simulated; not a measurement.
{"material": "amorphous Sb₃₆Ge₂₁Se₄₃", "family": "selector and phase-change alloys", "design": {"base": "Se", "second": "Ge", "second_percent": 21, "third": "Sb", "third_percent": 36, "fourth": null, "fourth_percent": 0}, "nominal_atomic_percent": {"Ge": 21.0, "Sb": 36.0, "Se": 43.0}, "method": "A learned potential (a NEP) cooled 6 melts of about 100 atoms (starting temperature 1200 K) at 0.7 K/ps, under 0.3 GPa, and another, PET-MAD, annealed them. r²SCAN+rVV10 then relaxed each glass's atoms and volume at 0 K. The melts were cooled under a load, which was chosen to bring six trial glasses near their measured densities. So fast a quench leaves more disorder than a real glass has, and the composition may really crystallise or unmix. The cells were relaxed in r²SCAN+rVV10 at one k-point, without spin, first by VASP and then more tightly by our DFT code, which moved a cell's atoms by up to 2.28 Å. The density, the neighbours, the spectrum and HSE06's levels are our DFT code's, of the cells as it left them. The moduli, the formation energy and any dielectric constant are VASP's, of the cells as VASP had left them. A cell counts as relaxed if no force is over 0.15 eV/Å. A learned potential proposes how the ions follow a strain or a field, and directions in which it slides are pinned. That can leave one cell's modulus a fifth too high. The moduli are Voigt's averages, an upper bound. Neighbours are counted within 0.4 Å of the sum of their covalent radii but not across four-membered rings, and their means are over the atoms. The mean bond length averages each kind of bond's median. The formation energy is from the elements' crystals and molecules, whose runs had their own cutoff and k-meshes, with no correction. The electrons' responses are plain r²SCAN's. The spectrum is our DFT code's, of independent electrons on a 2×2×2 mesh, with the empty bands raised by HSE06's shift. Tauc's line is fitted where α is 100,000 to 400,000 per cm. The index is at 1550 nm, from that spectrum alone. The index leaves out the defects' absorption, below the Tauc gap or under 0.25 eV in r²SCAN. From that cut up to the foot of the range of Tauc's fit, or to 0.2 eV above the cut if that is higher, ε₂ is capped by a curve of Tauc's form, (1 − cut/E)², which is scaled to meet the spectrum there, so that ε₂ falls to zero with no step. That shape is a choice. The index's standard error holds the cut and the cap still. A nearly gapless cell's index can be a fifth from the others'. In plain r²SCAN the mean gap of the cells is 0.50 eV at Γ, but 0.24 eV on the spectrum's mesh, so a gap at Γ can overstate a cell's band gap.", "check_against_measurements": {"summary": "Against measurements on chalcogenide films and glasses, this method's mean error, and its root-mean-square error in a change, were: density 3% low and 4% (32 cases, and 1 with no value); Young's modulus 14% low and 20% (32 cases); index 7% high and 11% (18 cases); dielectric constant κ 4% high and 24% (8 cases, and 2 with no value); Tauc gap 22% low and 29% (27 cases). Over amorphous materials of all sorts, they were 1% high and 2% for 50 bond lengths, and 1% high and 13% for 53 coordination numbers. Between like materials the Tauc gap did no better than predicting no change. There were too few cases to judge dielectric constant κ. No formation energy or thermal conductivity was compared. The check didn't have the cap on the spectrum, or our DFT code's relaxation, spectra and levels, so the errors with those are untested.", "properties": {"density": {"bar": "met", "least_change_taken_as_resolved": "10%"}, "Young's modulus": {"bar": "missed, with an error in a change of 20%, against a bar of 13% and 44% for predicting no change", "least_change_taken_as_resolved": "22%"}, "refractive index": {"bar": "missed, with an error in a change of 11%, against a bar of 3.5% and 22% for predicting no change", "least_change_taken_as_resolved": "13%"}, "mean bond length": {"bar": "missed, with an error in a change of 2.7% among films, against a bar of 2% and 22% for predicting no change", "least_change_taken_as_resolved": "4%"}, "mean coordination number": {"bar": "missed, with an error in a change of 13% (15% among films), against a bar of 10% and 69% for predicting no change", "least_change_taken_as_resolved": "17%"}}, "failed": {"Tauc gap, between like materials": "an error in a change of 29%, against a bar of 9% and 24% for predicting no change"}}, "density_g_per_cm3": {"mean": 5.228, "standard_error": 0.029, "cells": 6}, "youngs_modulus_gpa": null, "refractive_index": {"mean": 4.018, "standard_error": 0.088, "cells": 6}, "tauc_gap_ev": {"mean": 0.693, "standard_error": 0.078, "cells": 6}, "mean_coordination": {"mean": 2.867, "standard_error": 0.012, "cells": 6}, "mean_bond_length_angstrom": {"mean": 2.616, "standard_error": 0.005, "cells": 6}, "formation_energy_ev_per_atom": {"mean": -0.079, "standard_error": 0.004, "cells": 6}, "reuss_lower_bound_on_youngs_modulus_gpa": null, "neighbours": {"Ge": {"Ge": {"number": 0.444, "median_distance_angstrom": 2.504}, "Sb": {"number": 0.833, "median_distance_angstrom": 2.707}, "Se": {"number": 2.452, "median_distance_angstrom": 2.417}}, "Sb": {"Ge": {"number": 0.486, "median_distance_angstrom": 2.707}, "Sb": {"number": 1.546, "median_distance_angstrom": 2.911}, "Se": {"number": 1.162, "median_distance_angstrom": 2.638}}, "Se": {"Ge": {"number": 1.198, "median_distance_angstrom": 2.417}, "Sb": {"number": 0.973, "median_distance_angstrom": 2.638}}}, "spectrum": {"note": "Near and below the gap it includes the defect states that so fast a quench leaves. There one cell's transition can dominate, and so coarse a mesh can exaggerate it.", "photon_energy_ev": [0.2, 0.7, 1.2, 1.7, 2.2, 2.7, 3.2, 3.7], "epsilon_2": [0.0, 5.207, 5.442, 8.513, 11.614, 13.225, 14.149, 13.722]}, "each_cells_hse06_gap_between_levels_at_gamma_ev": [1.013, 0.534, 0.498, 0.524, 1.041, 0.551], "hse06_shift_of_the_spectrum_ev": 0.281, "each_cells_refractive_index": [3.765, 3.92, 4.1, 4.249, 3.804, 4.243], "notes_on_the_results": {"why_null": "Values of youngs_modulus_gpa and reuss_lower_bound_on_youngs_modulus_gpa that aren't known to be sound are left out.", "remarks": ["Cell 1 gave no response to a field. The electrons didn't reach self-consistency.", "Cell 2 gave no response to a field. As VASP had left it, its gap in r²SCAN is under 0.25 eV on the spectrum's finer mesh, which is too narrow for a finite field, and its response is left out.", "Cell 3 gave no response to a field. As VASP had left it, its gap in r²SCAN is under 0.25 eV, which is too narrow for a finite field.", "Cell 4 gave no response to a field. As VASP had left it, its gap in r²SCAN is under 0.25 eV, which is too narrow for a finite field.", "HSE06's highest filled and lowest empty levels at Γ may be a defect's.", "HSE06's shift is how much further apart it puts the six levels on each side of the gap, on average, than r²SCAN does.", "Tauc's line is fitted to the cells' mean r²SCAN spectrum of independent electrons, raised by HSE06's shift, where α is 100,000 to 400,000 cm⁻¹.", "The cells that have a spectrum have a mean density of 5.228 g/cm³.", "These cells' mean spectrum absorbs at the index's wavelength (α is about 40,000 cm⁻¹, before any cap), so that figure is the real part.", "The index depends on the place and the shape of its cut. With a linear ramp from 0.2 eV below the cut to 0.2 eV above it, in place of the cap, it would be 4.032."]}, "run_times": ["melt and quench on a learned NEP in LAMMPS, and an anneal on PET-MAD-S 1.6, 6 runs (100 atoms): 1,060 to 1,132 s each on 4 vCPUs (AMD EPYC).", "r²SCAN+rVV10 relaxation in our DFT code, 6 runs (100 atoms): 64 to 294 s each on 8 vCPUs (AMD EPYC).", "r²SCAN optical spectrum and HSE06 levels in our DFT code, 6 runs (100 atoms): 118 to 151 s each on 16 vCPUs (AMD EPYC)."]}